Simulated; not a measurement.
{"formula": "Zn4Se3S", "space_group": "P-43m", "property": "point defect", "of": {"defect": "Se on Zn's site"}, "method": {"name": "HSE06 supercell at one k-point, with the atoms relaxed from where r²SCAN left them after a search in PBEsol, and corrected for its size, with r²SCAN's changes of energy in a larger supercell of 96 atoms", "program": "VASP 6.6.1, with our DFT code for the band gap and the permittivities, and pydefect 0.10.1 for the correction", "known_error": "This sort of defect wasn't checked systematically, but donors' levels deeper than 0.1 eV were 0.3 eV from measured ones on average, and anion vacancies' 0.5 eV; those tests had no larger supercell and no relaxation in the hybrid."}, "notes": ["Only the nearest neighbours are listed, so longer bonds may be left out.", "The remaining notes are on the crystal's structure and ground state.", "The gap in r²SCAN is typically 20 to 30% too narrow, by our tests."], "caution": "Some of these results are doubtful; see the notes after them.", "values": {"host_band_gap_eV": 2.58, "stable_charges": [2, 1, 0, -2], "further_charges_may_be_stable": true, "transition_levels": [{"charges": "+2/+1", "above_valence_band_eV": 0.24, "below_conduction_band_eV": 2.34}, {"charges": "+1/0", "above_valence_band_eV": 0.55, "below_conduction_band_eV": 2.04}, {"charges": "0/-2", "above_valence_band_eV": 1.98, "below_conduction_band_eV": 0.6}]}, "structure": {"cell": {"a": 5.597}, "sites": [["Zn", "4e", 0.2436, 0.2436, 0.2436], ["Se", "3c", 0, 0.5, 0.5], ["S", "1a", 0, 0, 0]], "relaxed_in": "r²SCAN", "starting_structure": "an ordered model of a disordered alloy, made by putting other elements into a structure from the Materials Project or the Crystallography Open Database and relaxing it with the learned potential PET-OMat"}, "ground_state": {"method": "r²SCAN", "program": "our DFT code", "energy_above_hull_meV_per_atom": 7, "magnetic_order": "none"}, "notes_on_the_results": {"notes": ["Charges from +4 to −2 were calculated, in a supercell of 48 atoms whose images lie 9.7 Å apart. There, at one mean-value k-point, away from Γ, VASP relaxed 25 defect structures with PBEsol, and then, with r²SCAN, the best at each charge that the defect held. A relaxation stops, often at its first step in the second functional, once it is predicted to gain under 4 meV more in the first or 8 meV in the second, and that gain is counted. One that runs out of steps may have up to 50 meV left. The size correction (after Kumagai and Oba) uses a static permittivity of 9.3.", "VASP then relaxed the perfect cell and five of the defect's structures in HSE06, on the same lattice. The perfect cell's atoms hardly moved. The valence-band top is the perfect cell's highest level, moved by r²SCAN's step from its k-point to the true top, and the gap of 2.6 eV is HSE06's by our DFT code.", "With r²SCAN, VASP also relaxed the states that are stable or nearly so in a larger supercell, of 96 atoms whose images lie 13.7 Å apart, and corrected them likewise. That changed their energies by −0.01 eV at +2, −0.03 eV at +1, −0.03 eV at 0, +0.03 eV at −1 and −0.01 eV at −2. HSE06 wasn't run in that cell, and its energies at those charges are given the same changes.", "As the Fermi level rises through the gap, the defect's charge goes from +2 to +1, then 0, then −2. (+2/+1) lies 0.24 eV above the valence-band top and 2.34 eV below the conduction-band bottom. (+1/0) lies 0.55 eV above the valence-band top and 2.04 eV below the conduction-band bottom. (0/−2) lies 1.98 eV above the valence-band top and 0.60 eV below the conduction-band bottom. It takes more than one electron at once, but there the charge −1 lies 0.08 eV higher, so near that a negative U isn't shown.", "Counting from the valence-band top, the study from r²SCAN's energies, in the same gap, has (+2/+1) at 0.21 eV; (+1/0) at 0.59 eV; (0/−2) at 1.94 eV.", "At a charge of +2, it has 3 Se at 2.48 Å and 1 S at 2.67 Å, where Zn had 1 S at 2.36 Å and 3 Se at 2.45 Å. At a charge of +1, with one unpaired electron and 56% of the atoms' spin on one Se and one S, it has 3 Se at 2.49 to 2.52 Å, where Zn had 1 S at 2.36 Å and 3 Se at 2.45 Å, and lies 0.5 Å off the site. At a charge of 0, it has 3 Se at 2.51 to 2.56 Å, where Zn had 1 S at 2.36 Å and 3 Se at 2.45 Å, and lies 0.9 Å off the site. At a charge of −2, it has 1 S at 2.29 Å, 2 Zn at 2.48 to 2.72 Å and 1 Se at 2.85 Å, where Zn had 1 S at 2.36 Å and 3 Se at 2.45 Å, and lies 1.5 Å off the site, and one S atom has moved 1.2 Å away from the defect's site.", "The defect's own relaxation in HSE06 gained 0.04 eV at +2, 0.03 eV at +1, 0.01 eV at 0, 0.02 eV at −1 and 0.03 eV at −2.", "The following capture's numbers are only for information, and aren't settled, since one of its two states isn't counted as stable. At a charge of −2 the defect can capture a hole from the valence-band top, which frees 1.90 eV. The atoms then move, by 6.9 amu^½ Å in mass-weighted distance, and give 0.63 eV to phonons, so the emission peaks at 1.27 eV. Of that relaxation, 0.09 eV is the correction for the cell's size, mostly for the ions' polarisation beyond it. The motion and its forces are only those within the cell. By the forces that set off that motion, the phonons' mean energy is 16 meV, and so the Huang–Rhys factor is 39. That makes the band 0.24 eV wide at half its height in the cold, and 0.43 eV at 300 K. The two states' parabolas cross 0.65 eV up, which is the classical barrier to capture without light. Any error in HSE06's gap passes into these energies. This capture is at the level (−1/−2), 1.90 eV above the valence-band top and 0.68 eV below the conduction-band bottom. That isn't among the levels above, since the state at a charge of −1 misses being stable by 0.08 eV where it comes nearest. In that state, with one unpaired electron and 57% of the atoms' spin on one Se, it has 1 S at 2.29 Å, 1 Zn at 2.75 Å and 2 Se at 2.75 to 2.91 Å, where Zn had 1 S at 2.36 Å and 3 Se at 2.45 Å, and lies 1.1 Å off the site, and one S atom has moved 0.8 Å away from the defect's site.", "That near the valence-band top, and at so high a charge, (+2/+1) may not lie in the gap at all, given the error of the correction for the cell's size.", "HSE06 often makes so wide a gap too narrow, by a few tenths of an eV or, in the widest, by over 2 eV, so levels may lie further from one edge or both than is given, and one just inside the true gap may be missed."]}, "run_times": {"this_property": ["Our DFT code, r²SCAN single point (8 atoms, 54 k-points): 5 s on 4 vCPUs (AMD EPYC).", "Our DFT code, HSE06 single point (8 atoms, 54 k-points): 9 s on 16 vCPUs (AMD EPYC).", "Our DFT code, r²SCAN single point with band energies (8 atoms, 108 k-points, bands at 4 k-points): 7 s on 4 vCPUs (AMD EPYC).", "Our DFT code, r²SCAN DFPT Γ-point phonons, permittivity and Born charges with their ground state (8 atoms, 5×5×5 k-mesh, 5×5×5 k-mesh for the density and further k-points of its own for the field's response): 20 s on 16 vCPUs (AMD EPYC).", "pydefect, finite-size charge corrections, 33 runs: 2 to 3 s each on 4 vCPUs (AMD EPYC), summing to 77 s.", "Its runs, timed or not, include those on the perfect crystal, and the semilocal search for the defect's structures."]}}